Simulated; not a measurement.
{"formula": "Ba2CaPt4Sn3", "space_group": "P-4m2", "property": "plasma frequency and Fermi velocity", "method": {"name": "r²SCAN", "program": "The DFT code and BoltzTraP2 26.3.1", "known_error": "In our tests on 28 metals, its plasma frequencies missed the measured ones by 13% in the median and were mostly too high, most of all in the magnets Fe and FeSn, at 1.7 and 2.6 times the measured."}, "notes": ["BoltzTraP2 interpolated the bands from 216 irreducible k-points. The sums over the Fermi surface are at 300 K, without spin–orbit coupling. The plasma frequency is Drude's, unscreened. All electrons are taken to have one mean free path λ, which isn't calculated. Correlations that make electrons heavier are left out."], "structure": {"cell": {"a": 4.745, "c": 11.086}, "sites": [["Ba", "2g", 0, 0.5, 0.2633], ["Ca", "1a", 0, 0, 0], ["Pt", "1c", 0.5, 0.5, 0.5], ["Pt", "1d", 0, 0, 0.5], ["Pt", "2g", 0, 0.5, 0.8595], ["Sn", "1b", 0.5, 0.5, 0], ["Sn", "2g", 0, 0.5, 0.6162]], "relaxed_in": "r²SCAN", "starting_structure": "a calculated one from the Alexandria database"}, "values": {"plasma_frequency_eV": 3.4, "rms_fermi_velocity_1e5_m_per_s": 4.18, "resistivity_times_mean_free_path_1e-16_ohm_m2": 19.9, "lowest_plasma_frequency_eV": 2.64, "highest_plasma_frequency_eV": 3.73, "resistivity_times_mean_free_path_along_best_axis_1e-16_ohm_m2": 17.0, "resistivity_times_mean_free_path_along_worst_axis_1e-16_ohm_m2": 30.3}, "ground_state": {"method": "r²SCAN", "program": "dft", "energy_above_hull_meV_per_atom": 69, "magnetic_order": "none"}, "notes_on_the_results": {"notes": ["The plasma frequency is 3.73 eV in the ab plane and 2.64 along c, with a root mean square of 3.40. On their own k-mesh, these sums have 0.63 states per eV and atom at the Fermi level.", "The resistivity times λ is 17.0 × 10⁻¹⁶ Ω m² in the ab plane and 30.3 along c, with a harmonic mean of 19.9."]}, "run_times": {"this_property": ["r²SCAN single point with band energies (10 atoms, 196 k-points, bands at 40 k-points): 33 s on 4 vCPUs (AMD EPYC).", "r²SCAN single point with band energies, 4 runs (10 atoms, 196 k-points): from 16 s (bands at 92 k-points) to 45 s (bands at 320 k-points) on 16 vCPUs (AMD EPYC), summing to 1.9 min.", "BoltzTraP2, band interpolation and Boltzmann transport, 3 runs (10 atoms, 7 bands): from 4 s (40 irreducible k-points) to 7 s (216 irreducible k-points) on 4 vCPUs (AMD EPYC), summing to 15 s.", "Together these used 34 vCPU-minutes."]}}